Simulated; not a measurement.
{"formula": "La3Zn9Ga2", "space_group": "Immm", "property": "relaxed structure and formation energy", "method": {"name": "r²SCAN", "program": "dft", "known_error": "On alloys and other crystals with few anions or none in our tests, it missed measured formation enthalpies by 0.05 eV per atom and volumes by 1.5% on average. Its competing phases and elements may have used any of our builds. Put on one zero, their energies agreed within 0.13 meV per atom in nine of ten, but about one magnetic run in fifty ended in another state."}, "notes": ["The hull is built from a list of measured and predicted phases of these elements, in the same method. Most of those were relaxed by a learned potential and then loosely by DFT, which in a few left the potential's cell as it was.", "The states at the Fermi level are averaged over about 0.1 eV.", "A label such as La1 counts that element's sites, in the structure's order.", "The formation energy is relative to double hcp La, hcp Zn and α-Ga.", "Our list of phases has no other structure of this formula, so none was compared."], "structure": {"cell": {"a": 4.462, "b": 9.352, "c": 13.154}, "sites": [["La", "2a", 0, 0, 0], ["La", "4i", 0, 0, 0.3052], ["Zn", "2d", 0.5, 0, 0.5], ["Zn", "8l", 0, 0.2768, 0.1428], ["Zn", "8l", 0, 0.3643, 0.3403], ["Ga", "4h", 0, 0.2105, 0.5]], "relaxed_in": "r²SCAN", "before_relaxation": {"source": "a calculated one from the Alexandria database", "space_group": "Immm", "cell": {"a": 4.574, "b": 9.127, "c": 13.426}, "sites": [["La", "2a", 0, 0, 0], ["La", "4i", 0, 0, 0.3014], ["Zn", "2d", 0.5, 0, 0.5], ["Zn", "8l", 0, 0.279, 0.1447], ["Zn", "8l", 0, 0.3626, 0.3423], ["Ga", "4h", 0, 0.1993, 0.5]]}}, "values": {"formation_energy_eV_per_atom": -0.378, "energy_above_hull_meV_per_atom": 87, "cohesive_energy_eV_per_atom": 2.57, "band_gap_eV": 0.0, "states_at_fermi_level_per_eV_per_atom": 0.54, "unenhanced_sommerfeld_coefficient_mJ_per_K2_per_mol_of_atoms": 1.26, "density_g_per_cm3": 6.92, "volume_Å3_per_atom": 19.61, "magnetic_order": "none", "dimensions_of_bonding": 3, "is_polar": false, "nearest_neighbours_Å": {"Zn–Zn": 2.54, "Zn–Ga": 2.55, "La–Zn": 3.13}, "neighbours": {"La1": "12 Zn (4 at 3.20 and 8 at 3.32 Å), 4 Ga at 3.51 Å and 2 La at 4.01 Å", "La2": "14 Zn at 3.13 to 3.44 Å, 2 Ga at 3.23 Å and 1 La at 4.01 Å", "Zn1": "4 Zn at 2.81 Å, 4 Ga at 2.98 Å and 4 La at 3.40 Å [cuboctahedron]", "Zn2": "4 Zn (2 at 2.60, 1 at 2.72 and 1 at 2.81 Å), 2 Ga at 2.92 Å and 4 La (2 at 3.13, 1 at 3.20 and 1 at 3.36 Å)", "Zn3": "4 Zn (1 at 2.54, 2 at 2.60 and 1 at 2.72 Å), 1 Ga at 2.55 Å and 5 La (2 at 3.20, 2 at 3.32 and 1 at 3.44 Å)", "Ga": "8 Zn (2 at 2.55, 4 at 2.92 and 2 at 2.98 Å, the nearest two 111° apart) and 4 La (2 at 3.23 and 2 at 3.51 Å)"}, "shortest_distances_of_other_pairs_Å": {"Ga–Ga": 3.94}, "lowest_mixture_of_other_formulas": [{"formula": "LaZn3Ga", "space_group": "I4mm", "share_of_atoms": 0.536, "formation_energy_eV_per_atom": -0.495, "structure_is_from": "Alexandria"}, {"formula": "LaZn4", "space_group": "Cmcm", "share_of_atoms": 0.357, "formation_energy_eV_per_atom": -0.372, "structure_is_from": "the Materials Project"}, {"formula": "LaZnGa", "space_group": "P6_3mc", "share_of_atoms": 0.107, "formation_energy_eV_per_atom": -0.627, "structure_is_by_analogy": true}], "energy_above_that_mixture_meV_per_atom": 87}, "notes_on_the_results": {"notes": ["DFT reaches this structure both by itself and after a learned potential has taken the relaxation's first steps. No distortion of lower symmetry was looked for, except any that an order of spins or orbitals brings, so the crystal may be unstable against one.", "No lower state came from starting with parallel spins."]}, "run_times": {"relaxation_and_ground_state": ["The learned potential PET-MAD, first guess at the structure, which DFT may not use (14 atoms): 13 s on 4 vCPUs (AMD EPYC).", "r²SCAN single point, 3 runs (14 atoms): from 12 s (135 k-points, light settings) to 26 s (45 k-points, spin-polarised) on 4 vCPUs (AMD EPYC), summing to 63 s.", "r²SCAN single point, 3 runs (14 atoms): from 8 s to 10 s (both of those: 135 k-points, spin-polarised, light settings) on 16 vCPUs (AMD EPYC), summing to 27 s.", "r²SCAN relaxation, 2 runs (14 atoms, 135 k-points): 18 s (8 steps) and 19 s (7 steps) on 16 vCPUs (AMD EPYC).", "r²SCAN relaxation (14 atoms, 48 k-points, 4 steps): 17 s on 4 vCPUs (AMD EPYC).", "r²SCAN single point with band energies (14 atoms, 189 k-points, bands at 135 k-points): 20 s on 16 vCPUs (AMD EPYC).", "Together these used 29 vCPU-minutes."]}}